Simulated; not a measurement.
{"material": "amorphous SiO₂/largely crystalline HfO₂ with an oxide layer of Ge", "family": "dipole layers between amorphous silica and largely crystalline hafnia", "design": {"dopant": "Ge", "codopant": null, "share": 50}, "added_cations_1e14_per_cm2": {"Ge": 7.26}, "method": "Learned potentials made this structure. NEP89 quenched the two films, and PET-MAD relaxed them, and then, with every mass set to 25 u, melted the middle of the stack at 5000 K, held it at 3200 K for 4.5 ps, cooled it to 1400 K in 9 ps and then to 100 K, and relaxed it. r²SCAN at 500 eV (PAW, Γ point, dipole correction) then relaxed it for up to 12 steps, towards 0.12 eV/Å. Atoms tagged 0 stayed where the potentials put them, and those tagged 2 moved as one body. The undoped stacks' and crystalline oxides' values were calculated beforehand in the DFT code, with the same PAW files. A threshold shift is the vacuum step of a blank, which is the same stack with a layer of HfO₂, less this stack's.", "check_against_measurements": "This method missed its check: for six elements, differences between mean shifts were 0.32 V off, where 0.25 was allowed and predicting no change gives 0.44. That supports a large change's direction, and not its size. The other quantities are unchecked. No measured shift was compared for Ge.", "limits": "There is no silicon channel, gate metal or fixed charge, and the layer was put at the interface by hand. The potentials have no explicit long-range electrostatics. PET-MAD's energies favour large dipoles more than r²SCAN's do, so it probably exaggerates differences between layers. The slab's free faces can set its gap. The melt's height is fixed by an assumed volume for each oxide, which the added thickness mostly repeats.", "note": "This is one small glass. Its step scatters from glass to glass by 0.6 to 1.2 V, depending on the layer, so only the mean of many is a prediction. A state's shares are as the DFT code divides it among the atoms, and another division would give other shares.", "zero_of_the_shifts": "The blank only adds HfO₂ to HfO₂, which should shift nothing, yet its vacuum step lies 0.26 ± 0.05 V from that of the stack with no layer, for an unknown cause. So the zero of these shifts is unsure by about that much, and those from the blank were mostly more negative than the measured ones.", "threshold_shift_of_all_cells_V": {"mean": 0.011, "standard_error": 0.078, "cells": 122, "mean_from_the_stack_with_no_layer": 0.277}, "r2SCAN": {"vacuum_step_hafnia_less_silica_eV": -1.813, "slab_gap_eV": 3.765, "highest_filled_state_shares": {"O": 0.95, "Si": 0.0, "Hf": 0.03, "Ge": 0.01}, "lowest_empty_state_shares": {"O": 0.55, "Si": 0.01, "Hf": 0.2, "Ge": 0.24}, "threshold_shift_V": -0.114, "largest_force_left_eV_per_angstrom": 0.089, "dopants": {"Ge": {"effective_coordination_number": 4.23, "oxygen_bond_angstrom": 1.791, "share_of_its_oxygens_on_Si": 0.23, "share_of_its_oxygens_on_Hf": 0.7}}, "Si_O_Si_bridges": 42, "oxygens_on_one_Si": 12, "O_O_bonds": 0}, "structure_from_the_learned_potentials": {"cell_angstrom": [10.5, 10.5, 29.0], "elements": "O O O O Si O O Si Si Si O O Si O O O O Si Si O O O O O Si Si O Si O O O O O Si Si Si O Si Si Si Si O O O O O O Si O O O O O O O O O O Si Si Si O O Si O O Si O O O Si O O O O O Hf O O Hf O O O O Hf O O O O O O O Hf O Hf O Hf O O Hf O O Hf Hf Hf Hf O Hf Hf O O Hf O O Hf O O O O O O Hf Hf O Hf O O O O O Hf Hf Hf O O Hf O Hf O O Hf O O O O Ge Ge Ge O O O O O O O O O O O O Ge Ge Ge O Ge Ge O O", "tags": "101101000001100010010001011001010111111110001101100101011110111010010001211112222122122111112211122211121112211212122121211121121212222212211222111111111111111111111111", "positions_angstrom": [[2.227, 8.123, 9.518], [8.428, 9.501, 7.358], [1.408, 2.504, 9.401], [1.724, 5.243, 13.818], [6.46, 1.243, 5.882], [1.212, 8.948, 11.866], [7.334, 5.438, 5.598], [0.918, 10.482, 6.396], [5.293, 10.36, 8.126], [8.407, 6.592, 6.057], [3.147, 2.494, 5.965], [8.99, 5.076, 13.088], [8.877, 8.21, 10.456], [2.041, 4.934, 5.935], [6.105, 4.55, 7.848], [6.341, 0.931, 7.474], [5.298, 0.033, 9.69], [0.314, 2.493, 8.208], [7.405, 8.448, 8.054], [2.34, 6.565, 11.603], [0.814, 1.424, 7.118], [8.409, 8.034, 5.226], [5.873, 8.886, 7.665], [4.961, 5.244, 10.066], [0.693, 5.272, 6.802], [5.773, 1.381, 10.452], [6.345, 3.903, 16.252], [3.574, 0.929, 6.01], [9.287, 2.164, 8.602], [5.221, 2.705, 9.664], [3.861, 0.274, 7.486], [2.336, 1.218, 11.595], [2.281, 0.068, 5.498], [2.404, 8.144, 11.139], [8.636, 6.642, 12.925], [2.306, 5.067, 12.321], [7.537, 0.789, 15.763], [0.973, 7.913, 8.515], [8.842, 2.132, 10.264], [7.945, 3.92, 12.571], [3.57, 0.249, 12.126], [7.872, 6.982, 7.549], [10.147, 10.115, 5.447], [5.003, 0.852, 5.212], [4.963, 1.109, 11.853], [10.104, 7.952, 9.412], [0.218, 3.897, 7.467], [1.391, 1.401, 16.363], [9.873, 7.519, 13.456], [9.927, 5.966, 6.032], [1.153, 6.205, 8.03], [8.526, 6.883, 11.318], [7.592, 0.254, 5.221], [5.54, 8.983, 14.508], [3.555, 4.084, 7.975], [7.419, 1.332, 10.453], [5.262, 6.892, 12.096], [8.488, 3.495, 11.089], [1.264, 2.3, 11.008], [6.264, 4.364, 6.216], [5.157, 5.309, 11.684], [3.604, 9.229, 11.464], [3.852, 4.58, 12.312], [4.898, 4.13, 8.889], [10.221, 1.68, 11.088], [6.743, 2.852, 5.767], [3.355, 4.049, 6.35], [1.454, 3.805, 11.654], [0.94, 9.397, 7.6], [4.732, 4.597, 5.661], [8.635, 9.6, 5.749], [7.55, 8.58, 9.638], [4.508, 9.602, 21.973], [5.963, 7.507, 19.45], [10.416, 10.0, 14.253], [7.334, 7.033, 13.788], [2.94, 6.446, 15.85], [7.277, 0.856, 23.733], [1.979, 9.6, 21.767], [0.737, 2.602, 23.355], [7.277, 7.858, 23.744], [8.349, 7.984, 20.182], [7.277, 4.351, 23.739], [4.834, 4.356, 23.781], [6.692, 9.66, 16.361], [4.833, 7.85, 23.784], [4.512, 2.604, 21.968], [0.277, 0.021, 19.5], [8.009, 9.887, 18.03], [1.918, 4.833, 16.427], [4.586, 5.844, 17.352], [1.2, 2.478, 15.205], [5.982, 2.603, 23.362], [9.755, 9.602, 21.976], [4.226, 7.797, 18.348], [2.97, 4.518, 20.049], [6.962, 9.503, 19.683], [4.835, 0.855, 23.784], [7.228, 6.111, 21.784], [5.98, 9.602, 23.365], [1.783, 7.867, 14.993], [3.246, 7.609, 20.182], [6.756, 2.498, 19.685], [0.732, 6.103, 23.358], [4.187, 0.736, 18.345], [1.877, 2.814, 19.568], [5.537, 9.5, 18.104], [3.394, 7.852, 22.253], [5.976, 6.103, 23.365], [0.658, 7.424, 19.872], [2.054, 10.373, 15.939], [8.641, 7.854, 22.266], [7.573, 7.837, 16.403], [7.227, 9.604, 21.78], [7.48, 6.228, 19.7], [4.511, 6.104, 21.965], [10.089, 4.356, 23.786], [8.199, 0.865, 20.196], [2.03, 7.856, 23.731], [3.061, 1.19, 20.068], [9.757, 6.106, 21.972], [1.552, 9.144, 19.785], [9.381, 0.848, 18.439], [2.324, 1.883, 17.66], [3.397, 4.354, 22.25], [8.576, 4.325, 20.029], [5.702, 0.779, 19.781], [1.984, 2.605, 21.767], [3.92, 8.303, 16.329], [2.03, 4.35, 23.724], [7.86, 2.721, 15.887], [3.399, 0.853, 22.25], [8.645, 4.355, 22.264], [10.09, 0.854, 23.784], [9.76, 2.606, 21.972], [0.735, 9.6, 23.357], [9.537, 3.702, 16.774], [8.647, 0.854, 22.262], [2.03, 0.85, 23.721], [10.401, 2.594, 19.063], [0.531, 4.411, 15.228], [1.981, 6.109, 21.771], [10.088, 7.851, 23.788], [7.232, 2.608, 21.778], [9.113, 9.426, 11.534], [1.906, 6.142, 19.659], [3.871, 9.762, 15.232], [9.129, 7.108, 16.682], [3.027, 9.558, 18.498], [8.86, 6.01, 18.137], [10.269, 8.494, 16.884], [6.458, 4.516, 12.269], [2.409, 6.847, 17.996], [3.372, 0.004, 13.724], [6.266, 4.592, 19.168], [10.425, 0.851, 16.749], [4.491, 6.291, 14.609], [4.927, 2.726, 18.307], [4.75, 0.402, 16.248], [0.793, 4.778, 19.113], [10.283, 9.073, 12.788], [9.687, 4.238, 18.541], [5.38, 4.333, 17.641], [7.827, 2.309, 18.056], [5.613, 7.315, 13.788], [0.746, 9.127, 15.563], [7.992, 2.951, 13.877], [9.841, 6.015, 15.589]]}, "structure_after_r2SCAN": {"cell_angstrom": [10.5, 10.5, 29.0], "elements": "O O O O Si O O Si Si Si O O Si O O O O Si Si O O O O O Si Si O Si O O O O O Si Si Si O Si Si Si Si O O O O O O Si O O O O O O O O O O Si Si Si O O Si O O Si O O O Si O O O O O Hf O O Hf O O O O Hf O O O O O O O Hf O Hf O Hf O O Hf O O Hf Hf Hf Hf O Hf Hf O O Hf O O Hf O O O O O O Hf Hf O Hf O O O O O Hf Hf Hf O O Hf O Hf O O Hf O O O O Ge Ge Ge O O O O O O O O O O O O Ge Ge Ge O Ge Ge O O", "tags": "101101000001100010010001011001010111111110001101100101011110111010010001211112222122122111112211122211121112211212122121211121121212222212211222111111111111111111111111", "positions_angstrom": [[2.26, 8.124, 9.449], [8.428, 9.501, 7.358], [1.392, 2.557, 9.403], [1.805, 5.386, 13.788], [6.46, 1.243, 5.882], [1.212, 8.978, 11.74], [7.334, 5.438, 5.598], [0.918, 10.482, 6.396], [5.293, 10.36, 8.126], [8.407, 6.592, 6.057], [3.147, 2.494, 5.965], [9.051, 5.145, 13.029], [8.891, 8.236, 10.396], [2.041, 4.934, 5.935], [6.105, 4.55, 7.848], [6.341, 0.931, 7.474], [5.334, 0.059, 9.687], [0.314, 2.493, 8.208], [7.405, 8.448, 8.054], [2.372, 6.607, 11.542], [0.814, 1.424, 7.118], [8.409, 8.034, 5.226], [5.873, 8.886, 7.665], [4.941, 5.288, 10.014], [0.693, 5.272, 6.802], [5.787, 1.409, 10.454], [6.249, 4.025, 16.036], [3.574, 0.929, 6.01], [9.287, 2.164, 8.602], [5.218, 2.727, 9.676], [3.861, 0.274, 7.486], [2.338, 1.261, 11.512], [2.281, 0.068, 5.498], [2.428, 8.176, 11.061], [8.661, 6.713, 12.881], [2.356, 5.13, 12.282], [7.448, 0.917, 15.576], [0.984, 7.908, 8.481], [8.85, 2.183, 10.248], [7.991, 4.02, 12.448], [3.555, 0.287, 12.036], [7.872, 6.982, 7.549], [10.147, 10.115, 5.447], [5.003, 0.852, 5.212], [4.959, 1.135, 11.84], [10.11, 7.951, 9.364], [0.218, 3.897, 7.467], [1.31, 1.522, 16.168], [9.851, 7.658, 13.392], [9.927, 5.966, 6.032], [1.153, 6.205, 8.03], [8.558, 6.924, 11.276], [7.592, 0.254, 5.221], [5.516, 9.073, 14.348], [3.555, 4.084, 7.975], [7.427, 1.405, 10.498], [5.289, 6.971, 11.984], [8.533, 3.614, 10.966], [1.257, 2.362, 11.006], [6.264, 4.364, 6.216], [5.182, 5.382, 11.615], [3.618, 9.267, 11.389], [3.897, 4.636, 12.272], [4.898, 4.13, 8.889], [10.213, 1.754, 11.114], [6.743, 2.852, 5.767], [3.355, 4.049, 6.35], [1.475, 3.856, 11.68], [0.94, 9.397, 7.6], [4.732, 4.597, 5.661], [8.635, 9.6, 5.749], [7.534, 8.587, 9.63], [4.369, 9.768, 21.758], [5.86, 7.635, 19.247], [10.416, 10.139, 14.09], [7.331, 7.045, 13.725], [2.868, 6.506, 15.631], [7.138, 1.021, 23.518], [1.84, 9.766, 21.552], [0.598, 2.768, 23.14], [7.137, 8.024, 23.529], [8.236, 8.138, 19.971], [7.137, 4.517, 23.524], [4.694, 4.522, 23.566], [6.623, 9.79, 16.179], [4.694, 8.016, 23.569], [4.373, 2.77, 21.753], [0.182, 0.197, 19.305], [7.92, 10.031, 17.843], [1.835, 4.915, 16.312], [4.474, 5.964, 17.152], [1.158, 2.589, 14.993], [5.843, 2.768, 23.146], [9.616, 9.767, 21.761], [4.126, 7.919, 18.156], [2.866, 4.677, 19.837], [6.85, 9.653, 19.472], [4.696, 1.02, 23.569], [7.089, 6.277, 21.569], [5.841, 9.768, 23.15], [1.762, 8.001, 14.797], [3.132, 7.778, 19.977], [6.645, 2.648, 19.469], [0.592, 6.268, 23.142], [4.084, 0.87, 18.146], [1.768, 2.974, 19.357], [5.443, 9.622, 17.912], [3.255, 8.018, 22.038], [5.837, 6.269, 23.15], [0.551, 7.594, 19.666], [1.978, 10.493, 15.814], [8.502, 8.02, 22.051], [7.54, 7.978, 16.235], [7.087, 9.77, 21.565], [7.378, 6.38, 19.49], [4.372, 6.27, 21.75], [9.95, 4.522, 23.571], [8.087, 1.03, 19.985], [1.891, 8.021, 23.516], [2.942, 1.332, 19.865], [9.618, 6.272, 21.757], [1.45, 9.309, 19.558], [9.286, 0.995, 18.234], [2.228, 2.02, 17.463], [3.258, 4.519, 22.034], [8.461, 4.473, 19.832], [5.594, 0.927, 19.572], [1.844, 2.771, 21.552], [3.855, 8.383, 16.147], [1.891, 4.515, 23.509], [7.773, 2.841, 15.704], [3.26, 1.018, 22.035], [8.506, 4.52, 22.049], [9.951, 1.02, 23.569], [9.62, 2.772, 21.757], [0.596, 9.766, 23.142], [9.448, 3.848, 16.571], [8.508, 1.02, 22.046], [1.891, 1.016, 23.506], [10.297, 2.75, 18.856], [0.475, 4.504, 15.089], [1.842, 6.275, 21.556], [9.949, 8.017, 23.573], [7.093, 2.774, 21.563], [9.123, 9.501, 11.41], [1.784, 6.301, 19.434], [3.811, 9.834, 15.09], [9.097, 7.26, 16.518], [2.941, 9.692, 18.288], [8.786, 6.15, 17.951], [10.227, 8.657, 16.724], [6.505, 4.617, 12.173], [2.298, 6.985, 17.788], [3.265, 0.044, 13.611], [6.176, 4.742, 18.927], [10.32, 1.035, 16.545], [4.481, 6.383, 14.463], [4.826, 2.863, 18.105], [4.672, 0.515, 16.064], [0.671, 4.927, 18.952], [10.291, 9.175, 12.657], [9.578, 4.388, 18.345], [5.277, 4.456, 17.416], [7.734, 2.456, 17.85], [5.623, 7.4, 13.67], [0.72, 9.236, 15.393], [8.007, 3.008, 13.708], [9.866, 6.174, 15.458]]}, "run_times": ["melt and quench of 2 cells with the learned potential PET-MAD, 64 runs (168 atoms): 2,081 to 5,471 s each on 4 vCPUs (AMD EPYC, Intel Xeon).", "r²SCAN relaxation, 127 runs (168 atoms): 105 to 749 s each on 16 vCPUs (AMD EPYC, Intel Xeon).", "HSE06 single point, 4 runs (168 atoms): 431 to 1,491 s each on 16 vCPUs (AMD EPYC, Intel Xeon)."]}